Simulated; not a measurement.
{"formula": "Rb2TiF8", "space_group": "C2/m", "property": "spin–orbit splittings at the band edges", "method": {"name": "r²SCAN with spin–orbit coupling", "program": "dft", "known_error": "In our tests on 11 semiconductors with no atom heavier than tellurium, r²SCAN's split-off energies were typically 5% under the measured ones (in Carrier and Wei, arXiv:cond-mat/0403409), while its gaps are usually too narrow, and its spin splittings have had only one test against measurement (Sakano et al., arXiv:1205.3005)."}, "notes": ["The bands, and so the gap, were made self-consistent with spin–orbit coupling, with no atom moved.", "The crystal has an inversion, which with time reversal keeps every level twofold, so no band's spins are split.", "Coordinates of k are in the reciprocal axes of the conventional cell.", "The remaining notes are on the crystal's structure and ground state.", "The gap of a halide in r²SCAN is typically 25 to 35% too narrow, by our tests."], "values": {"r²SCAN_gap_without_the_coupling_eV": 3.4, "r²SCAN_gap_with_the_coupling_eV": 3.4, "valence_top_at": "zone-boundary point k = (1, 0, 0)", "conduction_bottom_at": "zone-boundary point k = (0, 0, 0.5)", "valence_spin_splitting_meV": 0, "valence_spin_splitting_coefficient_α_eV_Å": 0, "conduction_spin_splitting_meV": 0, "conduction_spin_splitting_coefficient_α_eV_Å": 0}, "structure": {"cell": {"a": 10.697, "b": 5.847, "c": 7.136, "beta": 117.84}, "sites": [["Rb", "4i", 0.2464, 0, 0.7347], ["Ti", "2a", 0, 0, 0], ["F", "4i", 0.1523, 0, 0.2788], ["F", "4i", 0.4785, 0, 0.3902], ["F", "8j", 0.0899, 0.225, 0.9213]], "relaxed_in": "r²SCAN", "starting_structure": "a calculated one from the Alexandria database"}, "ground_state": {"method": "r²SCAN", "program": "dft", "energy_above_hull_meV_per_atom": 41, "magnetic_order": "none"}, "notes_on_the_results": {"notes": ["Without the coupling, neither edge is a threefold level that lies clear of the other bands, so no split-off energy is given."]}, "run_times": {"this_property": ["r²SCAN+SOC single point with band energies (11 atoms, 48 k-points, with a search for the band edges over many further k-points): 9 s on 16 vCPUs (AMD EPYC)."]}}